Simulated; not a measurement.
{"formula": "YbPdSb", "space_group": "Pnma", "property": "electric field gradients and quadrupole couplings", "method": {"name": "r²SCAN", "program": "our DFT code", "known_error": "In our tests on 74 crystals, 83 quadrupole couplings of various elements lay typically 10% from the measured ones, and within 25% four times in five, though small ones can be far off."}, "notes": ["The gradients are for atoms at rest. Vzz is the tensor's principal value of largest size. A coupling is the size of eQVzz/h, for the isotope's tabulated quadrupole moment Q (Stone, IAEA, INDC(NDS)-0833, 2021).", "Spin–orbit coupling is left out, which can move the gradients at and beside Yb and Sb. In our tests it moved some heavy elements' by next to nothing, and Bi's in Bi₂Se₃ by over half.", "The gradient at Pd is what is left of large parts that cancel. In our repeats of gradients over 0.3 × 10²¹ V/m² that passed our other checks, our DFT code's and VASP's sizes differed by over a quarter at 3 of 36 sites of Pd and 12 of 55 of Pt.", "The remaining notes are on the crystal's structure and ground state.", "r²SCAN binds trivalent Yb too weakly, by about 0.6 eV for each Yb atom beyond its usual error, and divalent YbCl₂ by 0.4, in our tests against measurement. It also puts Yb's filled 4f levels too high, which narrows the gap of a compound of divalent Yb or closes it."], "caution": "Some of these results are doubtful; see the notes after them.", "structure": {"cell": {"a": 7.281, "b": 4.607, "c": 7.889}, "sites": [["Yb", "4c", 0.0035, 0.25, 0.2067], ["Pd", "4c", 0.3141, 0.25, 0.9217], ["Sb", "4c", 0.2075, 0.25, 0.5944]], "relaxed_in": "r²SCAN", "starting_structure": "a calculated one from the Materials Project"}, "values": {"sites": {"Yb": {"Vzz_1e21_V_per_m2": null}, "Pd": {"Vzz_1e21_V_per_m2": 3.58, "asymmetry": 0.1, "isotope": "105Pd", "quadrupole_coupling_size_MHz": 57.1, "highest_NQR_line_MHz": 17.1}, "Sb": {"Vzz_1e21_V_per_m2": 8.83, "asymmetry": 0.26, "Vzz_axis": "at 69° to its shortest bond (to Pd)", "isotope": "121Sb", "quadrupole_coupling_size_MHz": 116, "highest_NQR_line_MHz": 34.3}}}, "ground_state": {"method": "r²SCAN", "program": "our DFT code", "energy_above_hull_meV_per_atom": 0, "magnetic_order": "none"}, "notes_on_the_results": {"notes": ["In 10²¹ V/m², Vzz comes out as −2.09 (asymmetry 0.02) at Yb. That isn't given as a value, since the f shell may be partly filled, and this calculation can't be relied on for which of its orbitals are filled.", "By Löwdin's projections, Sb's p orbital along the axis of Vzz holds 1.15 electrons, and the two across it 1.23 each on average. These counts move charge from anions to cations, so they compare only between sites with like neighbours, and to about 0.03 electron. In our tests an imbalance of under 0.2 electron followed the gradient poorly.", "At Pd, a coarser mesh of k-points may change the gradient by up to a quarter, or by 0.04 × 10²¹ V/m² where it is small.", "The remaining notes are on the crystal's structure and ground state.", "Spin–orbit coupling takes the ground state's density of states at the Fermi level from 0.91 to 2.66 per eV per atom. So large a change may come from a sharp peak, and is then unreliable."]}, "run_times": {"this_property": ["Our DFT code, r²SCAN single point with electric field gradients (12 atoms, 672 k-points): 39 s on 16 vCPUs (AMD EPYC).", "Our DFT code, r²SCAN single point with electric field gradients (12 atoms, 320 k-points): 61 s on 4 vCPUs (AMD EPYC).", "Our DFT code, r²SCAN single point (12 atoms, 320 k-points): 74 s on 4 vCPUs (AMD EPYC).", "Together these used 19 vCPU-minutes."]}}